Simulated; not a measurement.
{"formula": "Y2Si2O7", "space_group": "P-1", "property": "spin–orbit splittings at the band edges", "method": {"name": "r²SCAN with spin–orbit coupling", "program": "dft", "known_error": "In our tests on 11 semiconductors with no atom heavier than tellurium, r²SCAN's split-off energies were typically 5% under the measured ones (in Carrier and Wei, arXiv:cond-mat/0403409), while its gaps are usually too narrow, and its spin splittings have had only one test against measurement (Sakano et al., arXiv:1205.3005)."}, "notes": ["The bands, and so the gap, were made self-consistent with spin–orbit coupling, with no atom moved.", "The crystal has an inversion, which with time reversal keeps every level twofold, so no band's spins are split.", "Coordinates of k are in the reciprocal axes of the conventional cell.", "The remaining notes are on the crystal's structure and ground state.", "A real form can lie above another if it is made at high pressure or temperature. DFT can also misrank two forms, as r²SCAN puts rutile above anatase, and hcp Co above bcc.", "The gap in r²SCAN is typically 20 to 30% too narrow, by our tests."], "caution": "The crystal's structure or ground state is in some doubt; see the notes after the results.", "structure": {"cell": {"a": 6.608, "b": 6.637, "c": 12.031, "alpha": 94.32, "beta": 91.03, "gamma": 91.83}, "sites": [["Y", "2i", 0.0496, 0.328, 0.1155], ["Y", "2i", 0.1168, 0.0909, 0.3584], ["Y", "2i", 0.3278, 0.8264, 0.1086], ["Y", "2i", 0.3693, 0.219, 0.6332], ["Si", "2i", 0.1442, 0.6262, 0.3808], ["Si", "2i", 0.1549, 0.1486, 0.8844], ["Si", "2i", 0.3775, 0.7251, 0.5947], ["Si", "2i", 0.4882, 0.6659, 0.8247], ["O", "2i", -0.0001, 0.6671, 0.0816], ["O", "2i", 0.0026, 0.9858, 0.8145], ["O", "2i", 0.0372, 0.2283, 0.5753], ["O", "2i", 0.0738, 0.4176, 0.3122], ["O", "2i", 0.2274, 0.9041, 0.6233], ["O", "2i", 0.2318, 0.0841, 0.0041], ["O", "2i", 0.288, 0.7811, 0.3136], ["O", "2i", 0.2863, 0.5741, 0.4897], ["O", "2i", 0.3003, 0.7058, 0.9057], ["O", "2i", 0.3478, 0.212, 0.8141], ["O", "2i", 0.3548, 0.488, 0.1261], ["O", "2i", 0.3823, 0.1373, 0.2114], ["O", "2i", 0.402, 0.569, 0.6947], ["O", "2i", 0.4142, 0.1732, 0.447]], "relaxed_in": "r²SCAN", "starting_structure": "a measured one from the Crystallography Open Database"}, "values": {"r²SCAN_gap_without_the_coupling_eV": 5.46, "r²SCAN_gap_with_the_coupling_eV": 5.46, "valence_top_at": "near k = (0, 0.5, −0.46)", "conduction_bottom_at": "Γ", "valence_spin_splitting_meV": 0, "valence_spin_splitting_coefficient_α_eV_Å": 0, "conduction_spin_splitting_meV": 0, "conduction_spin_splitting_coefficient_α_eV_Å": 0}, "ground_state": {"method": "r²SCAN", "program": "dft", "energy_above_hull_meV_per_atom": 7, "magnetic_order": "none"}, "notes_on_the_results": {"notes": ["Without the coupling, neither edge is a threefold level that lies clear of the other bands, so no split-off energy is given.", "The remaining notes are on the crystal's structure and ground state.", "The crystal lies 7 meV per atom above another structure of this formula, a measured one (COD 2013549) in space group C2/m."]}, "run_times": {"this_property": ["r²SCAN+SOC single point with band energies (44 atoms, 18 k-points, with a search for the band edges over many further k-points): 36 s on 16 vCPUs (AMD EPYC)."]}}